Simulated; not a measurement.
{"formula": "LiEu2Ge3", "space_group": "Pnnm", "property": "electric field gradients and quadrupole couplings", "method": {"name": "r²SCAN", "program": "dft", "known_error": "In our tests on 74 crystals, none a known magnet or with a U, 83 quadrupole couplings lay typically 10% from the measured ones, but small ones can be far off, and in four salts with nearly degenerate d orbitals Fe's Mössbauer splittings were mostly 1.6 to 3 times too large."}, "notes": ["The gradients are for atoms at rest. Vzz is the tensor's principal value of largest size. A coupling is the size of eQVzz/h, for the isotope's tabulated quadrupole moment Q (Stone, IAEA, INDC(NDS)-0833, 2021). A site's number counts its element's sites in the structure's order.", "Spin–orbit coupling is left out, which can move the gradients at and beside Eu. In our tests it moved some heavy elements' by next to nothing, and Bi's in Bi₂Se₃ by over half.", "We haven't compared a gradient at Eu with measurement, so the known error doesn't cover it.", "The gradients are those of the magnetic state, whose order, uneven filling of the orbitals or slight distortion can give a site a gradient or an asymmetry that the structure's symmetry forbids. Where it makes a site's atoms differ, the largest is given. An NQR line leaves out the hyperfine field of that order, which would split it.", "The remaining notes are on the crystal's structure and ground state.", "r²SCAN puts Eu's filled 4f levels too high, which narrows the gap of a compound of divalent Eu or closes it, and its volume can be 5% too small.", "r²SCAN can choose the wrong magnetic order in a metal."], "caution": "Some of these results are doubtful; see the notes after them.", "structure": {"cell": {"a": 10.889, "b": 11.54, "c": 4.478}, "sites": [["Li", "4g", 0.1396, 0.2168, 0], ["Eu", "4g", 0.1779, 0.9302, 0], ["Eu", "4g", 0.4487, 0.1487, 0], ["Ge", "4g", 0.1109, 0.4566, 0], ["Ge", "4g", 0.2454, 0.6407, 0], ["Ge", "4g", 0.4713, 0.6028, 0]], "relaxed_in": "r²SCAN", "starting_structure": "a measured one from the Crystallography Open Database"}, "values": {"sites": {"Li": {"Vzz_1e21_V_per_m2": 0.01}, "Eu1": {"Vzz_1e21_V_per_m2": -6.44, "asymmetry": 0.41, "isotope": "151Eu", "quadrupole_coupling_size_MHz": 141, "highest_NQR_line_MHz": 40.9}, "Eu2": {"Vzz_1e21_V_per_m2": -2.68, "asymmetry": 0.25, "isotope": "151Eu", "quadrupole_coupling_size_MHz": 58.5, "highest_NQR_line_MHz": 17.3}, "Ge1": {"Vzz_1e21_V_per_m2": -11.7, "asymmetry": 0.66, "isotope": "73Ge", "quadrupole_coupling_size_MHz": 55.6, "highest_NQR_line_MHz": 8.93}, "Ge2": {"Vzz_1e21_V_per_m2": 9.46, "asymmetry": 0.94, "isotope": "73Ge", "quadrupole_coupling_size_MHz": 44.9, "highest_NQR_line_MHz": 6.91}, "Ge3": {"Vzz_1e21_V_per_m2": 5.96, "asymmetry": 0.41, "isotope": "73Ge", "quadrupole_coupling_size_MHz": 28.3, "highest_NQR_line_MHz": 4.65}}}, "ground_state": {"method": "r²SCAN", "program": "dft", "energy_above_hull_meV_per_atom": 4, "magnetic_order": "antiferromagnetic", "kind_of_order_is_decided_in_this_method": false}, "notes_on_the_results": {"notes": ["At Eu1, Eu2, Ge1, Ge2 and Ge3, a coarser mesh of k-points may change the gradient by up to a quarter, or by 0.04 × 10²¹ V/m² where it is small.", "At Li the asymmetry comes out as 0.31, with Vzz at 79° to its shortest bond (to Ge), and 7Li's coupling and highest NQR line as 0.014 and 0.007 MHz. Only Vzz is given as a value, and it shows only that the gradient is near zero, since in a metal so small a one may be mostly the k-mesh's noise.", "Where the asymmetry is near 1, Vzz's sign and axis say little.", "The remaining notes are on the crystal's structure and ground state.", "The magnetic order is undecided, since the lowest states are too close to rank with confidence."]}, "run_times": {"this_property": ["r²SCAN single point with electric field gradients, 2 runs (24 atoms, spin-polarised): 4.2 min (192 k-points) and 6.6 min (350 k-points) on 16 vCPUs (AMD EPYC)."]}}